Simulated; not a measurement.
{"formula": "Sm3Si6N11", "space_group": "P4bm", "property": "effective masses", "method": {"name": "r²SCAN without spin–orbit coupling or phonons, as the bare bands' conductivity masses, averaged over each edge's carriers at 300 K", "program": "Our DFT code and BoltzTraP2 26.3.1", "known_error": "We have no test with 4f electrons in the core, and in our tests against HSE06 with spin–orbit coupling, r²SCAN's mean masses were 8% off for the electrons of 12 semiconductors and 13% off for the holes of nine, which were mostly too light."}, "notes": ["A carrier's mass is the harmonic mean over directions.", "The distance to the next band is the least at one k-point, among the states within 0.1 eV of the edge.", "Real 4f levels, which are left out, can lie within the gap, and then take the place of a band edge.", "The remaining notes are on the crystal's structure and ground state.", "Sm is calculated as trivalent, with its 4f electrons held in the core, so their moment and levels are left out. Its PAW file is pslibrary's, regenerated with an added f projector that was set by agreement with VASP.", "Sm's empty 4f level may really lie below the conduction band, and narrow the gap.", "The gap in r²SCAN is usually too narrow, unless a real 4f level lies inside it."], "values": {"electron_mass_mₑ": 2.8, "electron_masses_by_direction_mₑ": {"in the ab plane": 4.0, "along c": 1.8}, "electron_density_of_states_mass_mₑ": 4.1, "effective_density_of_conduction_states_at_300_K_per_cm3": 2.1e+20, "conduction_bottom_at": "Z", "distance_to_the_next_conduction_band_eV": 0.0, "hole_mass_mₑ": 1.6, "hole_masses_by_direction_mₑ": {"in the ab plane": 2.4, "along c": 0.91}, "hole_density_of_states_mass_mₑ": 1.7, "effective_density_of_valence_states_at_300_K_per_cm3": 5.5e+19, "valence_top_at": "Z", "distance_to_the_next_valence_band_eV": 0.13}, "structure": {"cell": {"a": 10.004, "c": 4.854}, "sites": [["Sm", "2a", 0, 0, 0], ["Sm", "4c", 0.1821, 0.6821, 0.0159], ["Si", "4c", 0.3819, 0.8819, 0.0605], ["Si", "8d", 0.0793, 0.2088, 0.5494], ["N", "2b", 0.5, 0, 0.0907], ["N", "4c", 0.3472, 0.8472, 0.7134], ["N", "8d", 0.0773, 0.2271, 0.1958], ["N", "8d", 0.0796, 0.8199, 0.6651]], "relaxed_in": "r²SCAN", "starting_structure": "a calculated one from the Materials Project"}, "ground_state": {"method": "r²SCAN", "program": "our DFT code", "energy_above_hull_meV_per_atom": 0, "magnetic_order_without_4f_moments": "none"}, "run_times": {"this_property": ["Our DFT code, r²SCAN single point with band energies, 5 runs (40 atoms, 24 k-points): from 18 s (bands at 21 k-points) to 2.0 min (bands at 320 k-points) on 16 vCPUs (AMD EPYC), summing to 6.2 min.", "Our DFT code, r²SCAN single point with band energies (40 atoms, 24 k-points, bands at 4 k-points): 32 s on 4 vCPUs (AMD EPYC).", "BoltzTraP2, band interpolation and Boltzmann transport (40 atoms, 7 bands, 272 irreducible k-points): 5 s on 4 vCPUs (Intel Xeon).", "Together these used 1.7 vCPU-hours."]}}